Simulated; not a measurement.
{"formula": "Gd5Bi3", "space_group": "Pnma", "property": "electric field gradients and quadrupole couplings", "method": {"name": "r²SCAN+rVV10", "program": "dft", "known_error": "In our tests on 74 crystals, none a known magnet or with a U, 83 quadrupole couplings lay typically 10% from the measured ones, but small ones can be far off, and in four salts with nearly degenerate d orbitals Fe's Mössbauer splittings were mostly 1.6 to 3 times too large."}, "notes": ["The gradients are for atoms at rest. Vzz is the tensor's principal value of largest size. A coupling is the size of eQVzz/h, for the isotope's tabulated quadrupole moment Q (Stone, IAEA, INDC(NDS)-0833, 2021, and for Bi arXiv:2503.19488). A site's number counts its element's sites in the structure's order. The gradients are calculated with harder PAW data than usual, which can change the gradients at elements other than Bi by about a tenth.", "Spin–orbit coupling is left out, which can move the gradients at and beside Gd and Bi. In our tests it moved some heavy elements' by next to nothing, and Bi's in Bi₂Se₃ by over half.", "The gradient at Gd1, Gd2, Gd3 and Gd4 is less sure than the known error says: in our tests on three metals, Gd's was 0.4 to 1.6 times the measured one.", "The gradients are those of the magnetic state, whose order, uneven filling of the orbitals or slight distortion can give a site a gradient or an asymmetry that the structure's symmetry forbids. Where it makes a site's atoms differ, the largest is given. An NQR line leaves out the hyperfine field of that order, which would split it."], "caution": "Some of these results are doubtful; see the notes after them.", "structure": {"cell": {"a": 8.213, "b": 9.538, "c": 12.251}, "sites": [["Gd", "4c", 0.029, 0.25, 0.0101], ["Gd", "4c", 0.1811, 0.25, 0.2702], ["Gd", "4c", 0.3609, 0.25, 0.7948], ["Gd", "8d", 0.1968, 0.0596, 0.5591], ["Bi", "4c", 0.4163, 0.25, 0.0471], ["Bi", "8d", 0.0728, 0.0055, 0.8268]], "relaxed_in": "r²SCAN+rVV10", "starting_structure": "a calculated one from the Open Quantum Materials Database"}, "values": {"sites": {"Gd1": {"Vzz_1e21_V_per_m2": 5.82, "asymmetry": 0.37, "isotope": "155Gd", "quadrupole_coupling_size_MHz": 179, "highest_NQR_line_MHz": 91.4}, "Gd2": {"Vzz_1e21_V_per_m2": 5.6, "asymmetry": 0.83, "isotope": "155Gd", "quadrupole_coupling_size_MHz": 172, "highest_NQR_line_MHz": 95.4}, "Gd3": {"Vzz_1e21_V_per_m2": -12.3, "asymmetry": 0.66, "isotope": "155Gd", "quadrupole_coupling_size_MHz": 378, "highest_NQR_line_MHz": 202}, "Gd4": {"Vzz_1e21_V_per_m2": -10.2, "asymmetry": 0.8, "isotope": "155Gd", "quadrupole_coupling_size_MHz": 312, "highest_NQR_line_MHz": 172}, "Bi1": {"Vzz_1e21_V_per_m2": 9.33, "asymmetry": 0.63, "Vzz_axis": "towards a neighbouring Gd", "isotope": "209Bi", "quadrupole_coupling_size_MHz": 95.2, "highest_NQR_line_MHz": 15.4}, "Bi2": {"Vzz_1e21_V_per_m2": -9.54, "asymmetry": 0.23, "Vzz_axis": "at 26° to its shortest bond (to Gd)", "isotope": "209Bi", "quadrupole_coupling_size_MHz": 97.4, "highest_NQR_line_MHz": 16.2}}}, "ground_state": {"method": "r²SCAN+rVV10", "program": "dft", "energy_above_hull_meV_per_atom": 7, "magnetic_order": "antiferromagnetic", "kind_of_order_is_decided_in_this_method": false}, "notes_on_the_results": {"notes": ["By Löwdin's projections, Bi1's p orbital along the axis of Vzz holds 1.24 electrons, and the two across it 1.26 each on average; Bi2's p orbital along the axis of Vzz holds 1.27 electrons, and the two across it 1.26 each on average. These counts move charge from anions to cations, so they compare only between sites with like neighbours, and to about 0.03 electron. In our tests an imbalance of under 0.2 electron followed the gradient poorly.", "At Gd1, Gd2, Gd3 and Gd4, a coarser mesh of k-points may change the gradient by up to a quarter, or by 0.04 × 10²¹ V/m² where it is small.", "Where the asymmetry is near 1, Vzz's sign and axis say little.", "The remaining notes are on the crystal's structure and ground state.", "Another structure of this formula, one built by analogy with a form of Tb₅Bi₃, in space group P6_3/mcm, lies 7 meV per atom below the crystal.", "The magnetic order is undecided, since the lowest states are too close to rank with confidence.", "Against the structure on which the magnetic orders were first compared, the lowest one's relaxation shifts atoms by up to 0.12 Å.", "r²SCAN+rVV10 can choose the wrong magnetic order in a metal."]}, "run_times": {"this_property": ["r²SCAN+rVV10 single point with electric field gradients, 2 runs (32 atoms, spin-polarised, 800 eV cutoff): 16 min (72 k-points) and 46 min (120 k-points) on 32 vCPUs (Intel Xeon).", "r²SCAN+rVV10 single point (32 atoms, 96 k-points, spin-polarised): 18 min on 16 vCPUs (Intel Xeon).", "Together these used 38 vCPU-hours."]}}